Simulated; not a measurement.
{"formula": "Ag2SnGeSe4", "space_group": "Pmn2_1", "property": "spin–orbit splittings at the band edges", "method": {"name": "r²SCAN with spin–orbit coupling", "program": "dft", "known_error": "In our tests on 11 semiconductors with no atom heavier than tellurium, r²SCAN's split-off energies were typically 5% under the measured ones (in Carrier and Wei, arXiv:cond-mat/0403409), while its gaps are usually too narrow, and its spin splittings have had only one test against measurement (Sakano et al., arXiv:1205.3005)."}, "notes": ["The bands, and so the gap, were made self-consistent with spin–orbit coupling, with no atom moved.", "Coordinates of k are in the reciprocal axes of the conventional cell.", "The remaining notes are on the crystal's structure and ground state.", "r²SCAN+rVV10 puts Cu's and Ag's filled d levels too high, so such a compound's gap is typically 0.6 to 1.1 eV too narrow, and can close."], "structure": {"cell": {"a": 9.59, "b": 6.735, "c": 6.461}, "sites": [["Ag", "4b", 0.2456, 0.2037, 0], ["Sn", "2a", 0, 0.7373, 0.0349], ["Ge", "2a", 0, 0.3411, 0.4972], ["Se", "2a", 0, 0.3424, 0.1245], ["Se", "2a", 0, 0.6772, 0.6116], ["Se", "4b", 0.2096, 0.186, 0.5951]], "relaxed_in": "r²SCAN+rVV10", "starting_structure": "a calculated one from the Alexandria database"}, "values": {"r²SCAN_gap_without_the_coupling_eV": 1.15, "r²SCAN_gap_with_the_coupling_eV": 1.11, "valence_top_at": "near k = (0.5, 0.5, 0.46)", "conduction_bottom_at": "near k = (0.5, 0.17, 0.25)", "valence_spin_splitting_meV": 7, "valence_spin_splitting_coefficient_α_eV_Å": 0.09, "conduction_spin_splitting_meV": 34}, "ground_state": {"method": "r²SCAN+rVV10", "program": "dft", "energy_above_hull_meV_per_atom": 37, "magnetic_order": "none"}, "notes_on_the_results": {"notes": ["Without the coupling, neither edge is a threefold level that lies clear of the other bands, so no split-off energy is given.", "Spins at the valence edge: the band's two branches lie 7.0 meV apart. The edge lies 0.041 Å⁻¹ from the zone-boundary point k = (0.5, 0.5, 0.5), where time reversal makes them meet, and under 1 meV higher than the band there. Near that point they part by 2αk, with a linear coefficient α of 0.09 eV Å along [0 0 1] and next to nothing across it. The two branches carry next to no spin.", "Spins at the conduction edge: the band's two branches lie 34 meV apart, with their spins along [1 0 0]. The edge is a valley away from the k-points at which time reversal makes them meet, so it has no linear coefficient. Of such points the band comes nearest to the edge at the zone-boundary point k = (0.5, 0, 0.5), 84 meV higher, near which its branches part by 2αk, with α of 0.21 eV Å along [0 0 1] and next to nothing across it."]}, "run_times": {"this_property": ["r²SCAN single point, 2 runs (16 atoms): 17 s (24 k-points) and 37 s (96 k-points) on 4 vCPUs (AMD EPYC).", "r²SCAN single point with band energies, 3 runs (16 atoms, 24 k-points): from 18 s (bands at 43 k-points) to 21 s (bands at 54 k-points) on 16 vCPUs (AMD EPYC), summing to 60 s.", "r²SCAN single point with band energies (16 atoms, 24 k-points, bands at 20 k-points): 37 s on 4 vCPUs (AMD EPYC).", "r²SCAN+SOC single point with band energies (16 atoms, 24 k-points, with a search for the band edges over many further k-points): 2.3 min on 16 vCPUs (AMD EPYC).", "Together these used 58 vCPU-minutes."]}}